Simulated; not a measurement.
{"formula": "Ba2NpCl8", "space_group": "C2/m", "property": "effective masses", "method": {"name": "r²SCAN+rVV10 without spin–orbit coupling or phonons, as the bare bands' conductivity masses, averaged over each edge's carriers at 300 K", "program": "The DFT code and BoltzTraP2 26.3.1"}, "notes": ["A carrier's mass is the harmonic mean over directions.", "The distance to the next band is the least at one k-point, among the states within 0.1 eV of the edge.", "A density-of-states mass is that of one band with both spins which would hold as many carriers.", "The moments are held in their order, which a real crystal may have lost at 300 K. Another order, even of nearly the same energy, can halve or double a heavy mass.", "Values are capped at 50 mₑ. A heavier mass is only rough, and the interpolation's noise can make it far too light.", "In reality an actinide's 5f bands are much changed by spin–orbit coupling and by correlation, which are left out, so the figures for any edge that is made of them are only a rough guide.", "Coordinates of k are in the reciprocal axes of the conventional cell.", "The remaining notes are on the crystal's structure and ground state.", "A partly filled 5f shell has several states in r²SCAN, and a calculation can end in one that is up to 0.1 eV per atom above the lowest, with another gap and another ranking of the magnetic orders.", "The ground state's moments on neptunium are the spins alone, without the orbital moments that spin–orbit coupling brings. The real moments on neptunium, and their order, may be quite different, or they may vanish.", "r²SCAN puts the filled 5f levels of neptunium too high and the empty ones too low, so the real gap may be much wider than r²SCAN's, as it was by 1.5 to 2 eV in our tests of three dioxides.", "r²SCAN+rVV10 can choose the wrong magnetic order, or give one to a crystal that really has none."], "caution": "Some of these results are doubtful; see the notes after them.", "structure": {"cell": {"a": 19.536, "b": 4.902, "c": 6.411, "beta": 105.4}, "sites": [["Ba", "4i", 0.3282, 0, 0.3155], ["Np", "2a", 0, 0, 0], ["Cl", "4i", 0.0861, 0, 0.3996], ["Cl", "4i", 0.13, 0, 0.944], ["Cl", "4i", 0.2734, 0, 0.7367], ["Cl", "4i", 0.4804, 0, 0.2135]], "relaxed_in": "r²SCAN+rVV10", "starting_structure": "a calculated one from the Alexandria database"}, "values": {"electron_mass_mₑ": 15, "electron_masses_by_direction_mₑ": {"along c": 9.9, "along b": 11, "normal to the bc plane": "over 50"}, "electron_density_of_states_mass_mₑ": 7.6, "effective_density_of_conduction_states_at_300_K_per_cm3": 5.3e+20, "conduction_bottom_at": "zone-boundary point k = (0.5, 0.5, −0.5)", "distance_to_the_next_conduction_band_of_its_spin_eV": 0.02, "distance_to_the_conduction_bottom_of_the_other_spin_eV": 1.03, "hole_mass_mₑ": 25, "hole_masses_by_direction_mₑ": {"at 13° from the normal to the bc plane": 24, "along b": 24, "at 13° from c": 29}, "hole_density_of_states_mass_mₑ": 12, "effective_density_of_valence_states_at_300_K_per_cm3": 1.1e+21, "valence_top_at": "zone-boundary point k = (1, 0, −0.5)", "distance_to_the_next_valence_band_of_its_spin_eV": 0.0, "distance_to_the_valence_top_of_the_other_spin_eV": 0.16}, "ground_state": {"method": "r²SCAN+rVV10", "program": "dft", "energy_above_hull_meV_per_atom": 27, "magnetic_order": "ferromagnetic", "kind_of_order_is_decided_in_this_method": false}, "notes_on_the_results": {"notes": ["Electrons, whose edge lies at the zone-boundary point k = (0.5, 0.5, −0.5): 9.90 mₑ along c, 10.8 along b and 710 normal to the bc plane, with a harmonic mean of 15.4. Their density-of-states mass, that of one band with both spins which would hold as many carriers as all their valleys do, is 7.61 mₑ. At the edge's own wavevector, the next band of its spin lies 0.08 eV higher. Among the states within 0.1 eV of the edge, that vertical distance falls to about 0.02 eV. The other spin's edge lies about 1.03 eV higher.", "HSE06 puts the valence top near k = (1, 0.42, 0), so the holes' masses may differ from these.", "The gap of these bands, 1.44 eV, is well under HSE06's, 2.76, so their edges may be other states than the real ones, or have other shapes.", "The remaining notes are on the crystal's structure and ground state.", "The magnetic order is undecided, since the lowest states are too close to rank with confidence.", "The gap depends on the order: in r²SCAN+rVV10 and on the same k-points, another state, with opposed spins and no net moment, has a gap that is 0.06 eV wider."], "on_the_method": {"known_error": "We have no test on magnets or on bands as narrow as its electrons' and holes', whose masses depend strongly on the functional, and whose real carriers often hop as small polarons."}}, "run_times": {"this_property": ["r²SCAN+rVV10 single point with band energies, 5 runs (11 atoms, 150 k-points, spin-polarised): from 30 s (bands at 1 k-point) to 82 s (bands at 294 k-points) on 16 vCPUs, summing to 4.7 min.", "BoltzTraP2, band interpolation and Boltzmann transport (11 atoms, 14 bands, 312 irreducible k-points): 6 s on 4 vCPUs (Intel Xeon).", "Together these used 76 vCPU-minutes."]}}